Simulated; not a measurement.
{"formula": "Gd4Ni6Al23", "space_group": "C2/m", "property": "relaxed structure and formation energy", "method": {"name": "r²SCAN", "program": "dft", "known_error": "On alloys and other crystals with few anions or none in our tests, it missed measured formation enthalpies by 0.05 eV per atom and volumes by 1.5% on average. Its competing phases and elements may have used any of our builds. Put on one zero, their energies agreed within 0.13 meV per atom in nine of ten, but about one magnetic run in fifty ended in another state."}, "notes": ["A learned potential took the relaxation's first steps, and DFT finished it. No distortion of lower symmetry was looked for, except any that an order of spins or orbitals brings, so the crystal may be unstable against one.", "The hull is built from a list of measured and predicted phases of these elements, in the same method. Most of those were relaxed by a learned potential and then loosely by DFT, which in a few left the potential's cell as it was.", "In our tests the cohesive energies of 22 transition metals missed by 0.4 eV per atom on average, and a compound carries its elements' errors in proportion.", "The states at the Fermi level are averaged over about 0.1 eV.", "A label such as Gd1 counts that element's sites, in the structure's order.", "The formation energy is relative to ferromagnetic hcp Gd, ferromagnetic fcc Ni and fcc Al.", "Our list of phases has no other structure of this formula, so none was compared.", "r²SCAN can choose the wrong magnetic order in a metal."], "values": {"formation_energy_eV_per_atom": -0.533, "energy_above_hull_meV_per_atom": 1, "cohesive_energy_eV_per_atom": 4.37, "band_gap_eV": 0.0, "states_at_fermi_level_per_eV_per_atom": 0.25, "unenhanced_sommerfeld_coefficient_mJ_per_K2_per_mol_of_atoms": 0.59, "density_g_per_cm3": 4.95, "volume_Å3_per_atom": 16.3, "magnetic_order": "antiferromagnetic", "kind_of_order_is_decided_in_this_method": true, "net_moment_μB_per_formula_unit": 0.0, "dimensions_of_bonding": 3, "is_polar": false, "nearest_neighbours_Å": {"Ni–Al": 2.32, "Al–Al": 2.59, "Gd–Al": 3.04}, "neighbours": {"Gd1": "13 Al at 3.04 to 3.35 Å and 2 Ni at 3.24 Å", "Gd2": "13 Al at 3.06 to 3.30 Å and 2 Ni at 3.23 Å", "Ni1": "9 Al at 2.39 to 2.74 Å", "Ni2": "7 Al at 2.32 to 2.50 Å and 2 Gd at 3.23 Å", "Ni3": "8 Al at 2.36 to 2.54 Å and 2 Gd at 3.24 Å", "Al1 and Al2": "8 Al at 2.87 to 3.17 Å and 4 Gd at 3.11 to 3.13 Å [cuboctahedron]", "Al3": "3 Ni (1 at 2.39 and 2 at 2.51 Å), 6 Al at 2.64 to 2.80 Å and 1 Gd at 3.22 Å [1 more Ni at 3.11 Å]", "Al4": "2 Ni at 2.38 and 2.43 Å (154° apart), 7 Al at 2.73 to 3.05 Å and 3 Gd (2 at 3.18 and 1 at 3.35 Å)", "Al5": "2 Ni at 2.44 and 2.45 Å (147° apart), 8 Al at 2.70 to 3.17 Å and 2 Gd at 3.11 Å", "Al6": "3 Ni (1 at 2.41 and 2 at 2.50 Å), 6 Al at 2.59 to 3.07 Å and 3 Gd (2 at 3.06 and 1 at 3.29 Å)", "Al7": "3 Ni (2 at 2.38 and 1 at 2.54 Å), 7 Al (6 at 2.59 to 2.75 and 1 at 3.17 Å) and 1 Gd at 3.07 Å", "Al8": "2 Ni at 2.43 Å, 7 Al at 2.59 to 3.17 Å and 3 Gd (2 at 3.04 and 1 at 3.30 Å)", "Al9": "1 Ni at 2.32 Å, 8 Al at 2.87 to 3.05 Å and 3 Gd (1 at 3.08, 1 at 3.15 and 1 at 3.20 Å) [distorted cuboctahedron]", "Al10": "3 Ni (1 at 2.50 and 2 at 2.52 Å), 7 Al at 2.69 to 3.05 Å and 2 Gd at 3.05 Å", "Al11": "3 Ni (1 at 2.36 and 2 at 2.48 Å) and 7 Al at 2.69 to 3.03 Å", "Al12": "8 Al at 2.69 to 2.96 Å, 2 Ni at 2.74 Å and 2 Gd at 3.17 and 3.22 Å"}, "lowest_mixture_of_other_formulas": [{"formula": "GdNi3Al9", "space_group": "R32", "share_of_atoms": 0.788, "formation_energy_eV_per_atom": -0.543, "structure_is_from": "the Materials Project"}, {"formula": "GdAl3", "space_group": "P6_3/mmc", "share_of_atoms": 0.121, "formation_energy_eV_per_atom": -0.454, "structure_is_from": "the Materials Project"}, {"formula": "GdAl2", "space_group": "Fd-3m", "share_of_atoms": 0.091, "formation_energy_eV_per_atom": -0.568, "structure_is_from": "the Materials Project"}], "energy_above_that_mixture_meV_per_atom": 1}, "structure": {"cell": {"a": 15.812, "b": 4.064, "c": 18.182, "beta": 112.97}, "sites": [["Gd", "4i", 0.2646, 0, 0.718], ["Gd", "4i", 0.428, 0, 0.0934], ["Ni", "4i", 0.0073, 0, 0.6355], ["Ni", "4i", 0.227, 0, 0.8984], ["Ni", "4i", 0.3107, 0, 0.4326], ["Al", "2a", 0, 0, 0], ["Al", "4i", 0.0808, 0, 0.1872], ["Al", "4i", 0.09, 0, 0.5501], ["Al", "4i", 0.0907, 0, 0.7794], ["Al", "4i", 0.1446, 0, 0.3581], ["Al", "4i", 0.2023, 0, 0.0209], ["Al", "4i", 0.2549, 0, 0.5459], ["Al", "4i", 0.2758, 0, 0.1759], ["Al", "4i", 0.3766, 0, 0.9045], ["Al", "4i", 0.3913, 0, 0.3384], ["Al", "4i", 0.4316, 0, 0.5602], ["Al", "4i", 0.4679, 0, 0.7178]], "relaxed_in": "r²SCAN", "before_relaxation": {"source": "a calculated one from the Open Quantum Materials Database", "space_group": "C2/m", "cell": {"a": 15.865, "b": 4.083, "c": 18.298, "beta": 112.97}, "sites": [["Gd", "4i", 0.2657, 0, 0.7187], ["Gd", "4i", 0.4285, 0, 0.0935], ["Ni", "4i", 0.0083, 0, 0.6372], ["Ni", "4i", 0.2274, 0, 0.8989], ["Ni", "4i", 0.3106, 0, 0.4321], ["Al", "2a", 0, 0, 0], ["Al", "4i", 0.081, 0, 0.1862], ["Al", "4i", 0.09, 0, 0.5507], ["Al", "4i", 0.0909, 0, 0.7808], ["Al", "4i", 0.1441, 0, 0.3572], ["Al", "4i", 0.2008, 0, 0.0204], ["Al", "4i", 0.2562, 0, 0.5465], ["Al", "4i", 0.2745, 0, 0.1755], ["Al", "4i", 0.3775, 0, 0.905], ["Al", "4i", 0.3897, 0, 0.337], ["Al", "4i", 0.4336, 0, 0.5597], ["Al", "4i", 0.468, 0, 0.7186]]}}, "notes_on_the_results": {"notes": ["The relaxed crystal is itself among the listed phases, one built by analogy with a form of Sm₄Ni₆Al₂₃."]}, "run_times": {"relaxation_and_ground_state": ["The learned potential PET-OMat, first guess at the structure, which DFT may not use (33 atoms): 13 s on 4 vCPUs (AMD EPYC).", "r²SCAN single point, 30 runs (spin-polarised): from 16 s (33 atoms, 24 k-points) to 2.3 min (66 atoms, 144 k-points) on 16 vCPUs (AMD EPYC), summing to 30 min.", "r²SCAN relaxation, 2 runs (33 atoms, spin-polarised, 5 steps): 60 s (80 k-points) and 94 s (225 k-points) on 16 vCPUs (AMD EPYC).", "r²SCAN single point with band energies (66 atoms, 144 k-points, bands at 96 k-points, spin-polarised): 4.7 min on 16 vCPUs (AMD EPYC).", "Together these used 10 vCPU-hours."]}}